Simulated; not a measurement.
{"formula": "Sr(OH)2", "space_group": "Pnma", "property": "point defect", "of": {"defect": "La on Sr's site"}, "method": {"name": "r²SCAN supercell at one k-point, searched from several starting structures in PBEsol, corrected for its size, and set against HSE06's band edges", "program": "VASP 6.6.1, with our DFT code for the band edges and the permittivity, and pydefect 0.10.1 for the correction"}, "notes": ["Charges from +1 to −1 were calculated, in a supercell of 80 atoms whose images lie 9.9 Å apart. There, at one mean-value k-point, away from Γ, VASP relaxed eleven defect structures with PBEsol, and then, with r²SCAN, the best at each charge that the defect held. A relaxation stops, often at its first step in the second functional, once it is predicted to gain under 4 meV more in the first or 8 meV in the second, and that gain is counted. One that runs out of steps may have up to 50 meV left. The size correction (after Kumagai and Oba) uses a static permittivity of 8.8 to 9.6 by axis.", "Where La has a partly filled d or f shell, its levels are less sure, since r²SCAN misplaces such a shell.", "The remaining notes are on the crystal's structure and ground state.", "The gap in r²SCAN is typically 20 to 30% too narrow, by our tests."], "caution": "Some of these results are doubtful; see the notes after them.", "values": {"host_band_gap_eV": 5.92, "stable_charges": [1, 0], "further_charges_may_be_stable": true, "transition_levels": [{"charges": "+1/0", "above_valence_band_eV": null, "below_conduction_band_eV": null}], "formation_energy_with_fermi_level_at_valence_band_top_eV": {"+1": -2.94, "0": null}, "formation_energy_with_fermi_level_in_mid_gap_eV": 0.02, "growth_for_these_energies": {"favours_the_defect": "most", "chemical_potentials_from_elements_at_0_K_eV": {"La": -5.62, "Sr": -3.67}, "in_equilibrium_with": ["H₂ gas at 1000 K and 1 bar", "solid LaO(OH) from the Materials Project"]}, "unpaired_electrons": {"+1": 0, "0": 1}}, "structure": {"cell": {"a": 9.833, "b": 3.915, "c": 6.041}, "sites": [["Sr", "4c", 0.1602, 0.25, 0.102], ["O", "4c", 0.3737, 0.25, 0.8706], ["O", "4c", 0.3939, 0.25, 0.3473], ["H", "4c", 0.4093, 0.25, 0.1885], ["H", "4c", 0.4717, 0.25, 0.8718]], "relaxed_in": "r²SCAN", "starting_structure": "a calculated one from the Materials Project"}, "ground_state": {"method": "r²SCAN", "program": "our DFT code", "energy_above_hull_meV_per_atom": 0, "magnetic_order": "none"}, "notes_on_the_results": {"notes": ["Aligned by the mean electrostatic potential, HSE06's valence-band top lies 0.83 eV below r²SCAN's, and its conduction-band bottom 0.34 eV above r²SCAN's, whose gap is 4.75 eV with the supercell's settings. Unless it is said below, a deep level stays put while those edges move, so its depth changes by that edge's shift.", "It isn't known whether the defect can turn negative.", "At a charge of +1, it has 7 O at 2.45 to 2.58 Å and 4 H at 2.55 to 2.89 Å, where Sr had 4 H at 2.50 to 2.86 Å and 7 O at 2.52 to 2.73 Å. At a charge of 0 the defect has the localised electron. 100% of its orbital is on one La. The La's 7 bonds to O, of 2.45 to 2.58 Å, lengthen by between 0.12 and 0.20 Å.", "The following capture's numbers are only for information, and aren't settled, since the energy of one of its two charges isn't. At a charge of 0 the defect can capture a hole from the valence-band top, which frees 5.12 eV. The atoms then move, by 2.2 amu^½ Å in mass-weighted distance, and give 1.51 eV to phonons, so the emission peaks at 3.61 eV. Of that relaxation, 0.55 eV is the correction for the cell's size, mostly for the ions' polarisation beyond it. The motion and its forces are only those within the cell. By the forces that set off that motion, the phonons' mean energy is 59 meV, and so the Huang–Rhys factor is 25. That makes the band 0.71 eV wide at half its height in the cold, and 0.78 eV at 300 K. The two states' parabolas cross 2.2 eV up, which is the classical barrier to capture without light. Any error in HSE06's gap passes into these energies.", "At a charge of 0 the electron settles on La, whose empty 4f levels r²SCAN puts too low, so that charge's energy and levels aren't settled.", "These numbers aren't settled, and are only for information. With the Fermi level at the valence-band top, the formation energy came out at 2.18 eV at a charge of 0. A localised carrier's energy is from an orbital of the distorted cell without it, and moves with its band edge from r²SCAN to HSE06. Counted from the valence-band top, the runs put the level (+1/0) at 5.12 eV.", "H₂ and O₂ are taken as no richer than at 1000 K and 1 bar, and all else is at 0 K. With the Fermi level less than 2.94 eV above the valence-band top its energy is below zero, so it would form until it had pushed the Fermi level back.", "Only the nearest neighbours are listed, so longer bonds may be left out. HSE06 often makes so wide a gap too narrow, by a few tenths of an eV or, in the widest, by over 2 eV, so levels may lie further from one edge or both than is given, and one just inside the true gap may be missed. The edges' error also passes into the formation energies of charged states, and of those with a shallow or localised carrier.", "The remaining notes are on the crystal's structure and ground state.", "An estimate puts this formula's other structure higher. It rests on a stored DFT result in ABINIT's r²SCAN, shifted by a fit to the scale of our DFT code's r²SCAN. Only the shift depends on a structure that a learned potential relaxed."], "on_the_method": {"known_error": "Twenty donors' levels were 0.15 eV from measured ones on average, but the seven deeper than 0.1 eV were 0.4 off and the worst 1.4; formation energies were 0.5 eV off for Schottky and Frenkel pairs, nearly all in halides, and a like calculation of neutral oxygen vacancies was 0.8 eV off."}}, "run_times": {"this_property": ["Our DFT code, r²SCAN single point (20 atoms, 40 k-points): 6 s on 4 vCPUs (Intel Xeon).", "Our DFT code, HSE06 single point with band energies (20 atoms, 30 k-points, bands at 2 k-points): 36 s on 16 vCPUs (AMD EPYC).", "Our DFT code, r²SCAN single point with band energies (20 atoms, 96 k-points, bands at 4 k-points): 15 s on 4 vCPUs (Intel Xeon).", "Our DFT code, r²SCAN DFPT Γ-point phonons, permittivity and Born charges with their ground state (20 atoms, 40 k-points, further k-points of its own for the field's response): 32 s on 16 vCPUs (AMD EPYC).", "pydefect, finite-size charge corrections, 13 runs: 2 to 3 s each on 4 vCPUs (AMD EPYC), summing to 33 s.", "Its runs, timed or not, include those on the perfect crystal, and any on an element, but not those behind its hull of competing phases."]}}